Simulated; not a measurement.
{"series": "Monolayers with Mo on the site of an anion beside a vacancy on the site of an anion in the same plane of atoms", "what_changes": "the host", "about": "These values are gathered from the members' own records, and the series may have further members that aren't given here. A pair of members is compared in the methods that have both. The methods disagree on it if two put it in opposite orders, each by more than any stated margin, and it's otherwise too close to tell if one is within that margin. Signs are counted likewise. A percentage is null where the mean size is within the margin. Agreement between methods doesn't show that they're right.", "quantities": [{"quantity": "the neutral defect's formation energy, with every element from its own phase, in eV", "methods_and_checks": ["Plane-wave DFT, of single defects or pairs in free-standing monolayers, in cells of 72 to 252 sites at Γ, with no spin–orbit coupling. Each charge's lowest shape and spin was searched for, and charged cells are corrected to a lone defect. HSE06, r²SCAN+rVV10 and rev-vdW-DF2 are relaxed on their own lattices. The screened hybrid, whose exact exchange follows the sheet's screening, is a single point on HSE06's structure. X_Y is X on a site of Y, v a vacancy, ad an adatom and i an interstitial. The levels missed their lab check, by about 15% of the gap against 12 that were measured on substrates, and ordered those no better than chance. HSE06's type of doping was right in 24 of 26 cases. No formation energy was checked against a measurement."], "members": [{"member": "Mo_S–v_S in MoS₂", "HSE06": 7.49, "r²SCAN+rVV10": 7.7, "rev-vdW-DF2": 7.57}, {"member": "Mo_Se–v_Se in MoSe₂", "HSE06": 7.27, "r²SCAN+rVV10": 7.36, "rev-vdW-DF2": 6.95}, {"member": "Mo_Te–v_Te in MoTe₂", "note": "At the charge 0 the same atoms were 0.1 eV lower as another defect, in HSE06, which isn't counted.", "HSE06": 6.14, "r²SCAN+rVV10": 6.17, "rev-vdW-DF2": 6.0}], "agreement": {"margin": 0.1, "all methods": {"on_each_member's_sign": {"agree": 3, "disagree": 0}, "on_each_pair's_order": {"agree": 3, "disagree": 0}}, "r²SCAN+rVV10 against HSE06": {"on_each_member's_sign": {"agree": 3, "disagree": 0}, "on_each_pair's_order": {"agree": 3, "disagree": 0}, "mean_difference": 0.11, "mean_absolute_difference_as_percent_of_the_mean_size": 1.6, "mean_absolute_difference_in_changes_between_members_as_percent_of_their_mean_size": 13.3}, "rev-vdW-DF2 against HSE06": {"on_each_member's_sign": {"agree": 3, "disagree": 0}, "on_each_pair's_order": {"agree": 3, "disagree": 0}, "mean_difference": -0.127, "mean_absolute_difference_as_percent_of_the_mean_size": 2.6, "mean_absolute_difference_in_changes_between_members_as_percent_of_their_mean_size": 29.6}}}, {"quantity": "the (+1/0) level, in eV above the middle of each method's own gap", "methods_and_checks": ["Plane-wave DFT, of single defects or pairs in free-standing monolayers, in cells of 72 to 252 sites at Γ, with no spin–orbit coupling. Each charge's lowest shape and spin was searched for, and charged cells are corrected to a lone defect. HSE06, r²SCAN+rVV10 and rev-vdW-DF2 are relaxed on their own lattices. The screened hybrid, whose exact exchange follows the sheet's screening, is a single point on HSE06's structure. X_Y is X on a site of Y, v a vacancy, ad an adatom and i an interstitial. The levels missed their lab check, by about 15% of the gap against 12 that were measured on substrates, and ordered those no better than chance. HSE06's type of doping was right in 24 of 26 cases. No formation energy was checked against a measurement."], "members": [{"member": "Mo_S–v_S in MoS₂", "note": "HSE06's gap is 2.22 eV.", "HSE06": -0.63, "screened hybrid": -0.58, "r²SCAN+rVV10": -0.56, "rev-vdW-DF2": -0.49}, {"member": "Mo_Se–v_Se in MoSe₂", "note": "HSE06's gap is 1.98 eV.", "HSE06": -0.62, "screened hybrid": -0.55, "r²SCAN+rVV10": -0.54, "rev-vdW-DF2": -0.6}, {"member": "Mo_Te–v_Te in MoTe₂", "note": "HSE06's gap is 1.57 eV. At the charge 0 the same atoms were 0.1 eV lower as another defect, in HSE06, which isn't counted.", "HSE06": -0.58, "screened hybrid": -0.52, "r²SCAN+rVV10": -0.5, "rev-vdW-DF2": -0.42}], "agreement": {"margin": 0.1, "all methods": {"on_each_member's_sign": {"agree": 3, "disagree": 0}, "on_each_pair's_order": {"agree": 0, "disagree": 0, "too_close_to_tell": 3}}, "screened hybrid against HSE06": {"on_each_member's_sign": {"agree": 3, "disagree": 0}, "on_each_pair's_order": {"agree": 0, "disagree": 0, "too_close_to_tell": 3}, "mean_difference": 0.06, "mean_absolute_difference_as_percent_of_the_mean_size": 9.8, "mean_absolute_difference_in_changes_between_members_as_percent_of_their_mean_size": null}, "r²SCAN+rVV10 against HSE06": {"on_each_member's_sign": {"agree": 3, "disagree": 0}, "on_each_pair's_order": {"agree": 0, "disagree": 0, "too_close_to_tell": 3}, "mean_difference": 0.0767, "mean_absolute_difference_as_percent_of_the_mean_size": 12.6, "mean_absolute_difference_in_changes_between_members_as_percent_of_their_mean_size": null}, "rev-vdW-DF2 against HSE06": {"on_each_member's_sign": {"agree": 3, "disagree": 0}, "on_each_pair's_order": {"agree": 0, "disagree": 0, "too_close_to_tell": 3}, "mean_difference": 0.107, "mean_absolute_difference_as_percent_of_the_mean_size": 17.5, "mean_absolute_difference_in_changes_between_members_as_percent_of_their_mean_size": null}}}, {"quantity": "the (0/-1) level, in eV above the middle of each method's own gap", "methods_and_checks": ["Plane-wave DFT, of single defects or pairs in free-standing monolayers, in cells of 72 to 252 sites at Γ, with no spin–orbit coupling. Each charge's lowest shape and spin was searched for, and charged cells are corrected to a lone defect. HSE06, r²SCAN+rVV10 and rev-vdW-DF2 are relaxed on their own lattices. The screened hybrid, whose exact exchange follows the sheet's screening, is a single point on HSE06's structure. X_Y is X on a site of Y, v a vacancy, ad an adatom and i an interstitial. The levels missed their lab check, by about 15% of the gap against 12 that were measured on substrates, and ordered those no better than chance. HSE06's type of doping was right in 24 of 26 cases. No formation energy was checked against a measurement."], "members": [{"member": "Mo_S–v_S in MoS₂", "note": "HSE06's gap is 2.22 eV.", "HSE06": 0.56, "screened hybrid": 0.59, "r²SCAN+rVV10": 0.53, "rev-vdW-DF2": 0.42}, {"member": "Mo_Se–v_Se in MoSe₂", "note": "HSE06's gap is 1.98 eV.", "HSE06": 0.41, "screened hybrid": 0.45, "r²SCAN+rVV10": 0.45, "rev-vdW-DF2": 0.5}, {"member": "Mo_Te–v_Te in MoTe₂", "note": "HSE06's gap is 1.57 eV. At the charge 0 the same atoms were 0.1 eV lower as another defect, in HSE06, which isn't counted.", "HSE06": 0.07, "screened hybrid": 0.12, "r²SCAN+rVV10": 0.14, "rev-vdW-DF2": 0.23}], "agreement": {"margin": 0.1, "all methods": {"on_each_member's_sign": {"agree": 2, "disagree": 0, "too_close_to_tell": 1}, "on_each_pair's_order": {"agree": 2, "disagree": 0, "too_close_to_tell": 1}}, "screened hybrid against HSE06": {"on_each_member's_sign": {"agree": 2, "disagree": 0, "too_close_to_tell": 1}, "on_each_pair's_order": {"agree": 3, "disagree": 0}, "mean_difference": 0.04, "mean_absolute_difference_as_percent_of_the_mean_size": 11.5, "mean_absolute_difference_in_changes_between_members_as_percent_of_their_mean_size": 4.1}, "r²SCAN+rVV10 against HSE06": {"on_each_member's_sign": {"agree": 2, "disagree": 0, "too_close_to_tell": 1}, "on_each_pair's_order": {"agree": 2, "disagree": 0, "too_close_to_tell": 1}, "mean_difference": 0.0267, "mean_absolute_difference_as_percent_of_the_mean_size": 13.5, "mean_absolute_difference_in_changes_between_members_as_percent_of_their_mean_size": 20.4}, "rev-vdW-DF2 against HSE06": {"on_each_member's_sign": {"agree": 2, "disagree": 0, "too_close_to_tell": 1}, "on_each_pair's_order": {"agree": 2, "disagree": 0, "too_close_to_tell": 1}, "mean_difference": 0.0367, "mean_absolute_difference_as_percent_of_the_mean_size": 37.5, "mean_absolute_difference_in_changes_between_members_as_percent_of_their_mean_size": 61.2}}}]}